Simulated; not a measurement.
{"material": "amorphous SiO₂/largely crystalline HfO₂ with an oxide layer of 75% Lu and 25% P", "family": "dipole layers between amorphous silica and largely crystalline hafnia", "design": {"dopant": "Lu", "codopant": "P", "share": 25}, "added_cations_1e14_per_cm2": {"Lu": 5.44, "P": 1.81}, "method": "Learned potentials made this structure. NEP89 quenched the two films, and PET-MAD relaxed them, and then, with every mass set to 25 u, melted the middle of the stack at 5000 K, held it at 3200 K for 4.5 ps, cooled it to 1400 K in 9 ps and then to 100 K, and relaxed it. r²SCAN at 500 eV (PAW, Γ point, dipole correction) then relaxed it for up to 12 steps, towards 0.12 eV/Å. Atoms tagged 0 stayed where the potentials put them, and those tagged 2 moved as one body. The undoped stacks' and crystalline oxides' values were calculated beforehand in the DFT code, with the same PAW files. A threshold shift is the vacuum step of a blank, which is the same stack with a layer of HfO₂, less this stack's. In trials with P alone, no chain of bonds joined the silica to the hafnia in 3 of 16 cells. The shift of such a cell is that of two separate faces with the oxide between them, and not of a bonded gate stack.", "check_against_measurements": "This method missed its check: for six elements, differences between mean shifts were 0.32 V off, where 0.25 was allowed and predicting no change gives 0.44. That supports a large change's direction, and not its size. The other quantities are unchecked. No measured shift was compared for Lu. No measured shift was compared for P.", "limits": "There is no silicon channel, gate metal or fixed charge, and the layer was put at the interface by hand. The potentials have no explicit long-range electrostatics. PET-MAD's energies favour large dipoles more than r²SCAN's do, so it probably exaggerates differences between layers. The slab's free faces can set its gap. The melt's height is fixed by an assumed volume for each oxide, which the added thickness mostly repeats.", "note": "This is one small glass. Its step scatters from glass to glass by 0.6 to 1.2 V, depending on the layer, so only the mean of many is a prediction. A state's shares are as the DFT code divides it among the atoms, and another division would give other shares.", "zero_of_the_shifts": "The blank only adds HfO₂ to HfO₂, which should shift nothing, yet its vacuum step lies 0.26 ± 0.05 V from that of the stack with no layer, for an unknown cause. So the zero of these shifts is unsure by about that much, and those from the blank were mostly more negative than the measured ones.", "threshold_shift_of_all_cells_V": {"mean": -0.301, "standard_error": 0.088, "cells": 125, "mean_from_the_stack_with_no_layer": -0.046}, "r2SCAN": {"vacuum_step_hafnia_less_silica_eV": 1.034, "slab_gap_eV": 2.904, "highest_filled_state_shares": {"Si": 0.0, "O": 0.96, "Hf": 0.04, "Lu": 0.0, "P": 0.0}, "lowest_empty_state_shares": {"Si": 0.33, "O": 0.65, "Hf": 0.0, "Lu": 0.02, "P": 0.0}, "threshold_shift_V": -2.562, "largest_force_left_eV_per_angstrom": 0.119, "dopants": {"Lu": {"effective_coordination_number": 5.45, "oxygen_bond_angstrom": 2.231, "share_of_its_oxygens_on_Si": 0.42, "share_of_its_oxygens_on_Hf": 0.54}, "P": {"effective_coordination_number": 3.92, "oxygen_bond_angstrom": 1.532, "share_of_its_oxygens_on_Si": 0.38, "share_of_its_oxygens_on_Hf": 0.38}}, "Si_O_Si_bridges": 41, "oxygens_on_one_Si": 14, "O_O_bonds": 0}, "structure_from_the_learned_potentials": {"cell_angstrom": [10.5, 10.5, 29.0], "elements": "Si O O O O O O O O O Si O Si O O Si Si Si O O O O Si O O O O O Si O O Si O O O Si Si O O O O O O O O Si O Si O O Si Si Si O Si Si Si Si O O Si O O Si O O O Si O O Si O O O Hf Hf Hf O O Hf Hf O O O O Hf O O O Hf O O Hf O O O Hf O O Hf Hf Hf O Hf O O O O Hf O Hf O O O Hf Hf O O O O Hf O Hf O Hf O O O O Hf O O O O O O O Hf O O O O Hf Hf Lu O O P O O O O Lu P O Lu O Lu O O Lu O O Lu O O", "tags": "1011111110001011000010010010010011111100010010001011111110001100110001112112111111112222111212121212212112212222211121222121221212221121112112221111111111111111111111", "positions_angstrom": [[6.444, 5.189, 11.768], [1.604, 3.578, 8.491], [8.92, 1.478, 9.788], [1.238, 4.876, 10.905], [6.645, 6.789, 11.669], [8.334, 9.556, 9.545], [7.297, 0.698, 11.711], [5.835, 4.815, 10.318], [5.41, 9.543, 10.499], [5.848, 6.997, 8.854], [1.526, 3.075, 6.958], [8.261, 9.441, 5.227], [8.834, 1.16, 11.381], [1.726, 1.472, 6.893], [8.866, 8.215, 11.708], [9.175, 8.296, 10.101], [8.939, 3.014, 5.873], [4.393, 4.19, 6.9], [9.164, 0.213, 7.35], [5.529, 4.785, 5.842], [3.312, 0.544, 10.247], [5.599, 0.946, 6.056], [9.341, 0.075, 5.732], [10.012, 0.179, 11.871], [7.541, 5.536, 7.411], [2.897, 3.779, 6.294], [1.532, 8.982, 12.368], [0.413, 10.182, 5.47], [8.28, 0.438, 8.67], [4.105, 7.198, 13.153], [4.138, 5.215, 8.133], [7.196, 8.347, 5.859], [3.402, 5.827, 10.251], [6.521, 9.044, 12.892], [0.255, 8.407, 9.806], [0.846, 10.345, 12.798], [1.565, 8.2, 8.846], [1.501, 3.056, 15.173], [1.435, 9.415, 7.71], [3.192, 10.084, 5.822], [8.231, 4.339, 5.17], [9.235, 2.506, 12.264], [5.116, 2.912, 7.596], [6.744, 0.899, 8.385], [8.528, 6.926, 9.495], [7.1, 5.345, 5.852], [7.702, 2.66, 6.897], [7.386, 6.855, 8.355], [3.001, 8.528, 9.579], [7.171, 6.848, 5.171], [1.953, 5.124, 9.456], [4.846, 5.797, 9.453], [3.417, 1.253, 11.705], [7.948, 4.56, 11.976], [4.066, 9.781, 9.569], [7.548, 7.796, 12.526], [5.983, 10.246, 11.86], [1.708, 10.411, 6.454], [7.702, 8.119, 7.389], [9.097, 1.572, 5.081], [2.608, 3.18, 16.412], [2.875, 4.992, 13.508], [4.488, 10.1, 8.051], [6.295, 1.896, 7.194], [1.538, 6.536, 8.612], [1.93, 1.101, 12.48], [5.653, 8.899, 5.877], [4.717, 10.113, 6.442], [10.487, 3.394, 6.384], [3.497, 2.829, 11.672], [4.321, 5.683, 13.794], [5.488, 4.847, 13.009], [4.646, 6.035, 23.918], [1.824, 2.957, 17.892], [2.562, 4.065, 19.888], [6.085, 9.538, 22.392], [7.716, 3.468, 16.399], [3.036, 4.744, 16.42], [10.232, 1.265, 18.301], [7.235, 10.303, 16.68], [10.451, 6.517, 19.013], [3.252, 8.929, 15.843], [8.158, 2.962, 18.338], [1.708, 0.318, 17.004], [2.204, 6.037, 23.867], [0.834, 2.538, 22.386], [9.896, 9.537, 23.918], [4.97, 0.788, 22.1], [3.476, 10.455, 18.808], [3.854, 0.174, 16.802], [8.904, 7.773, 19.401], [10.219, 7.788, 22.104], [4.796, 5.676, 17.405], [4.971, 7.786, 22.105], [7.992, 6.975, 13.844], [10.22, 4.288, 22.102], [9.77, 9.569, 18.58], [2.204, 2.538, 23.86], [4.894, 6.099, 15.271], [8.75, 4.286, 23.495], [6.087, 2.537, 22.397], [7.195, 4.216, 19.711], [9.896, 6.037, 23.918], [6.841, 7.964, 19.546], [5.83, 9.546, 20.294], [4.97, 4.286, 22.104], [2.246, 0.785, 21.905], [3.829, 5.235, 19.032], [0.835, 6.038, 22.392], [2.204, 9.541, 23.865], [3.498, 4.285, 23.493], [7.455, 2.54, 23.874], [7.498, 4.283, 21.911], [0.577, 8.119, 17.906], [1.719, 0.985, 19.191], [10.142, 3.393, 18.492], [7.498, 0.792, 21.911], [5.718, 0.75, 17.846], [7.497, 7.787, 21.91], [4.645, 9.536, 23.916], [3.498, 0.785, 23.49], [7.713, 9.67, 18.508], [6.084, 6.036, 22.394], [6.216, 4.342, 17.696], [3.499, 7.786, 23.494], [7.455, 9.54, 23.865], [5.667, 7.394, 17.972], [2.248, 4.289, 21.906], [0.689, 9.965, 20.012], [8.749, 7.786, 23.494], [9.898, 2.536, 23.915], [10.219, 0.786, 22.1], [9.464, 9.875, 16.565], [9.717, 3.449, 16.383], [4.645, 2.534, 23.919], [0.83, 2.766, 20.16], [9.133, 4.914, 19.505], [5.081, 0.888, 19.73], [7.455, 6.038, 23.867], [6.152, 2.573, 20.265], [1.232, 5.785, 20.26], [2.247, 7.787, 21.91], [0.835, 9.537, 22.39], [8.75, 0.787, 23.495], [10.406, 1.282, 16.054], [10.114, 4.464, 13.426], [9.641, 7.119, 15.742], [8.788, 3.792, 13.059], [0.487, 10.426, 14.368], [3.773, 2.095, 16.231], [3.45, 2.244, 19.897], [0.446, 5.207, 17.638], [1.735, 3.501, 12.564], [8.172, 6.981, 15.441], [7.695, 5.63, 15.932], [2.047, 7.004, 12.581], [5.532, 10.173, 15.594], [5.001, 8.291, 14.888], [7.93, 1.51, 15.983], [6.44, 6.028, 20.19], [0.693, 5.205, 15.52], [4.695, 0.522, 12.487], [7.262, 8.173, 15.817], [1.022, 8.73, 15.845], [1.387, 6.993, 14.547], [7.899, 3.485, 14.216]]}, "structure_after_r2SCAN": {"cell_angstrom": [10.5, 10.5, 29.0], "elements": "Si O O O O O O O O O Si O Si O O Si Si Si O O O O Si O O O O O Si O O Si O O O Si Si O O O O O O O O Si O Si O O Si Si Si O Si Si Si Si O O Si O O Si O O O Si O O Si O O O Hf Hf Hf O O Hf Hf O O O O Hf O O O Hf O O Hf O O O Hf O O Hf Hf Hf O Hf O O O O Hf O Hf O O O Hf Hf O O O O Hf O Hf O Hf O O O O Hf O O O O O O O Hf O O O O Hf Hf Lu O O P O O O O Lu P O Lu O Lu O O Lu O O Lu O O", "tags": "1011111110001011000010010010010011111100010010001011111110001100110001112112111111112222111212121212212112212222211121222121221212221121112112221111111111111111111111", "positions_angstrom": [[6.432, 5.153, 11.615], [1.604, 3.578, 8.491], [8.91, 1.522, 9.726], [1.168, 4.938, 10.846], [6.594, 6.762, 11.523], [8.348, 9.555, 9.53], [7.3, 0.715, 11.646], [5.822, 4.762, 10.175], [5.406, 9.539, 10.46], [5.848, 6.997, 8.854], [1.526, 3.075, 6.958], [8.261, 9.441, 5.227], [8.834, 1.157, 11.311], [1.726, 1.472, 6.893], [8.838, 8.172, 11.683], [9.178, 8.285, 10.094], [8.939, 3.014, 5.873], [4.393, 4.19, 6.9], [9.164, 0.213, 7.35], [5.529, 4.785, 5.842], [3.269, 0.517, 10.183], [5.599, 0.946, 6.056], [9.341, 0.075, 5.732], [10.032, 0.152, 11.669], [7.541, 5.536, 7.411], [2.897, 3.779, 6.294], [1.546, 8.95, 12.204], [0.413, 10.182, 5.47], [8.28, 0.438, 8.67], [4.07, 7.13, 13.113], [4.138, 5.215, 8.133], [7.196, 8.347, 5.859], [3.383, 5.835, 10.234], [6.52, 9.047, 12.789], [0.255, 8.369, 9.776], [0.829, 10.292, 12.636], [1.568, 8.184, 8.826], [1.258, 3.032, 14.79], [1.435, 9.415, 7.71], [3.192, 10.084, 5.822], [8.231, 4.339, 5.17], [9.262, 2.485, 12.213], [5.116, 2.912, 7.596], [6.744, 0.899, 8.385], [8.548, 6.918, 9.46], [7.1, 5.345, 5.852], [7.702, 2.66, 6.897], [7.386, 6.855, 8.355], [3.016, 8.49, 9.535], [7.171, 6.848, 5.171], [1.935, 5.136, 9.438], [4.827, 5.812, 9.438], [3.384, 1.263, 11.62], [7.928, 4.49, 11.709], [4.058, 9.759, 9.559], [7.463, 7.764, 12.431], [5.974, 10.264, 11.818], [1.708, 10.411, 6.454], [7.702, 8.119, 7.389], [9.097, 1.572, 5.081], [2.32, 3.078, 16.08], [2.819, 4.921, 13.303], [4.488, 10.1, 8.051], [6.295, 1.896, 7.194], [1.548, 6.53, 8.548], [1.921, 1.046, 12.416], [5.653, 8.899, 5.877], [4.717, 10.113, 6.442], [10.487, 3.394, 6.384], [3.364, 2.835, 11.528], [4.267, 5.568, 13.608], [5.451, 4.771, 12.814], [4.251, 6.059, 23.557], [1.45, 2.79, 17.471], [2.167, 4.101, 19.568], [5.69, 9.562, 22.03], [7.418, 3.43, 16.131], [2.738, 4.644, 16.195], [9.911, 1.205, 18.004], [6.938, 10.327, 16.387], [10.078, 6.484, 18.684], [2.982, 8.78, 15.757], [7.831, 2.891, 18.038], [1.41, 0.222, 16.703], [1.809, 6.061, 23.506], [0.439, 2.561, 22.025], [9.502, 9.561, 23.557], [4.575, 0.812, 21.739], [3.145, 10.46, 18.536], [3.546, 0.107, 16.54], [8.489, 7.727, 18.987], [9.824, 7.811, 21.742], [4.459, 5.584, 17.208], [4.576, 7.81, 21.744], [7.828, 6.853, 13.713], [9.825, 4.312, 21.741], [9.428, 9.552, 18.284], [1.809, 2.561, 23.498], [4.781, 5.8, 15.121], [8.355, 4.31, 23.134], [5.692, 2.561, 22.035], [6.858, 4.218, 19.383], [9.502, 6.06, 23.557], [6.467, 7.976, 19.172], [5.463, 9.545, 19.923], [4.575, 4.31, 21.743], [1.851, 0.809, 21.543], [3.451, 5.309, 18.822], [0.44, 6.062, 22.031], [1.809, 9.565, 23.504], [3.103, 4.308, 23.131], [7.06, 2.564, 23.513], [7.103, 4.306, 21.55], [0.266, 8.11, 17.672], [1.395, 0.961, 18.93], [9.805, 3.336, 18.177], [7.103, 0.816, 21.55], [5.383, 0.759, 17.528], [7.102, 7.811, 21.549], [4.25, 9.56, 23.554], [3.103, 0.809, 23.129], [7.379, 9.716, 18.219], [5.689, 6.06, 22.033], [5.88, 4.266, 17.431], [3.104, 7.809, 23.132], [7.06, 9.564, 23.504], [5.256, 7.439, 17.458], [1.853, 4.312, 21.544], [0.33, 9.946, 19.725], [8.354, 7.81, 23.133], [9.503, 2.559, 23.554], [9.824, 0.81, 21.739], [9.16, 9.865, 16.269], [9.436, 3.412, 16.096], [4.25, 2.558, 23.557], [0.477, 2.766, 19.814], [8.779, 4.89, 19.136], [4.741, 0.915, 19.416], [7.06, 6.062, 23.506], [5.784, 2.596, 19.914], [0.843, 5.827, 19.952], [1.852, 7.81, 21.548], [0.44, 9.561, 22.029], [8.355, 0.81, 23.133], [10.147, 1.239, 15.788], [9.978, 4.55, 13.259], [9.48, 7.032, 15.58], [8.707, 3.809, 12.885], [0.326, 10.348, 14.155], [3.47, 1.996, 15.84], [3.09, 2.293, 19.539], [0.245, 5.122, 17.428], [1.595, 3.426, 12.509], [8.002, 6.915, 15.3], [7.512, 5.592, 15.838], [2.002, 6.937, 12.437], [5.25, 10.058, 15.334], [4.805, 8.051, 15.072], [7.623, 1.5, 15.627], [6.053, 6.042, 19.753], [0.477, 5.174, 15.32], [4.702, 0.604, 12.378], [7.125, 8.123, 15.653], [0.783, 8.681, 15.65], [1.219, 6.927, 14.339], [7.729, 3.539, 13.969]]}, "run_times": ["melt and quench of 2 cells with the learned potential PET-MAD, 64 runs (166 atoms): 4,031 to 7,036 s each on 4 vCPUs (AMD EPYC).", "r²SCAN relaxation, 126 runs (166 atoms): 109 to 1,159 s each on 16 vCPUs (AMD EPYC, Intel Xeon).", "HSE06 single point, 4 runs (166 atoms): 487 to 1,197 s each on 16 vCPUs (AMD EPYC, Intel Xeon)."]}